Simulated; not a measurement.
{"guest": "Mg", "face": "θ-CuAl₂(001)", "about": "Mg in place of Cu, from the face inwards. That bears on whether it gathers at the face of a growing film of CuAl2, or is buried in it. The face was cut from the crystal with a = 6.04, c = 4.87 Å, with Al outermost.", "method": "Plane-wave PAW DFT in VASP 6.6.1, with its usual datasets at 450 eV. rev-vdW-DF2 made the structures, from the proposals of the learned potential PET-MAD. RPBE, BEEF-vdW and r²SCAN+rVV10 are single points on those, with all lengths scaled to each one's own lattice. The face is an ideal one, in a small cell with no other defect, and energies are electronic unless they say otherwise. The slab is Al48Cu20, 11.9 Å thick with its lowest 24 atoms held, in a cell of 0.73 nm² by 25.7 Å. Its k-mesh is 3×3 for structures and 4×4 shifted for energies, which are extrapolated from a Gaussian smearing of 0.2 eV, and have a dipole correction. The slab's runs have no spin, and each state was tested for a magnet from one start in rev-vdW-DF2. Against rev-vdW-DF2's, lengths are +1.1% in RPBE, +0.4% in BEEF-vdW, -1.1% in r²SCAN+rVV10. The guest is counted from solid Mg, and the atom that it replaces from solid Cu, which needn't be in equilibrium with this compound.", "search": "One Cu atom was replaced in each of 2 of its planes. At each site, PET-MAD relaxed 32 starts up to 1.5 Å off the site, and DFT the lowest one or two that stayed within 2.4 Å of it and left the other atoms on theirs. Any structure in which whole planes of the film had slid was set aside, even if lower, since these values are for the unfaulted film. The guest may be lower between the atoms, on top of the face, or where a neighbour has filled the site, none of which is sought here, and nor is any barrier.", "known_errors": ["Our check against measurements, mostly quoted ones, had only lone atoms in pure metals, with no halogen and only two on a lattice site. It added the interstitials' zero-point energies. For the deepest H's energy against the enthalpy of solution in the bulk, in 14 cases (H), rev-vdW-DF2 was off by a mean 0.11 eV (24% of their mean size), and by 21% in the changes between them, which met our mark. The first figure is 42% in RPBE, 52% in BEEF-vdW and 23% in r²SCAN+rVV10. For the face's state against the deepest, beside the enthalpy of segregation, in 15 cases (C, S, Si and H), rev-vdW-DF2 was off by a mean 0.29 eV (23% of their mean size), and by 56% in the changes between them, which missed our mark. The first figure is 25% in RPBE, 25% in BEEF-vdW and 30% in r²SCAN+rVV10. Those on a lattice site were off by 0.70 eV (50%) and 0.75 eV (79%), against measurements that we had marked beforehand as weak.", "In random samples, the differences between a case's states and tops moved by a mean 0.01 eV (1% of their mean size) and at most 0.10 eV, in 174 cases, with two more k-points each way in rev-vdW-DF2. Lone atoms' formation energies then moved by a mean 0.01 eV (1% of their mean size) and at most 0.14 eV, in 171 cases. The Bader charges' grid wasn't tested.", "Our DFT code, a second code with its own datasets, differed on the energies between states and tops by a mean 0.02 eV (1% of their mean size) and at most 0.14 eV, in 122 cases, and in r²SCAN+rVV10 by a mean 0.02 eV (1% of their mean size) and at most 0.15 eV, in 122 cases. It didn't repeat the formation energies.", "On lattice sites, a larger slab moved those differences in rev-vdW-DF2 by a mean 0.11 eV (13% of their mean size) and at most 0.53 eV, in 18 cases, and the formation energies by a mean 0.09 eV (5% of their mean size) and at most 0.59 eV, in 20 cases.", "Between the atoms, a larger slab moved those differences in rev-vdW-DF2 by a mean 0.08 eV (4% of their mean size) and at most 0.37 eV, in 9 cases, and the formation energies by a mean 0.05 eV (4% of their mean size) and at most 0.20 eV, in 9 cases.", "With three times the starts, on the same potential, 1 of 119 states and 1 of 15 tops were new or over 0.05 eV lower."], "sites": [{"site_under_the_outermost_atoms_Å": 1.0, "the_guest_lies": "in the site", "formation_energy_eV": {"rev-vdW-DF2": 1.07, "RPBE": 1.07, "BEEF-vdW": 1.02, "r²SCAN+rVV10": 1.27, "range": "0.25 eV, 23% of their mean size", "signs": "agree"}, "energy_over_that_at_3.5_Å_eV": {"rev-vdW-DF2": -0.56, "RPBE": -0.57, "BEEF-vdW": -0.59, "r²SCAN+rVV10": -0.65, "range": "0.09 eV, 15% of their mean size", "signs": "agree"}, "in_rev-vdW-DF2": {"move_off_the_site_Å": 0.63, "height_over_the_clean_face's_outermost_atoms_Å": -0.45, "nearest_neighbours_Å": {"Al": [2.71, 2.73, 2.76, 2.85, 2.86, 2.91, 3.02, 3.08, 3.27], "Cu": [2.86]}, "bader_charge_e": 1.34, "largest_move_of_a_film_atom_Å": 1.11, "it_and_its_neighbours_Å": "Mg 0.00 0.00 -0.45; Al 2.46 -0.13 0.68; Al -2.45 -1.11 0.04; Al -1.61 2.17 0.10; Al 0.63 1.94 -2.45; Al 1.04 -2.61 0.04; Cu -0.19 -0.27 -3.29; Al 1.99 -1.11 -2.27; Al -2.36 0.53 -2.26; Al -0.91 -2.40 -2.15; Al 1.83 2.69 -0.09"}}, {"site_under_the_outermost_atoms_Å": 3.5, "the_guest_lies": "in the site", "formation_energy_eV": {"rev-vdW-DF2": 1.63, "RPBE": 1.63, "BEEF-vdW": 1.62, "r²SCAN+rVV10": 1.92, "range": "0.30 eV, 18% of their mean size", "signs": "agree"}, "in_rev-vdW-DF2": {"move_off_the_site_Å": 0.11, "height_over_the_clean_face's_outermost_atoms_Å": -3.36, "nearest_neighbours_Å": {"Cu": [2.48, 2.52], "Al": [2.71, 2.71, 2.71, 2.71, 2.75, 2.75, 2.75, 2.75]}, "bader_charge_e": 1.41, "largest_move_of_a_film_atom_Å": 0.23, "it_and_its_neighbours_Å": "Mg 0.00 0.00 -3.36; Cu 0.00 0.00 -5.84; Cu 0.00 0.00 -0.84; Al 2.27 0.83 -2.12; Al -2.27 -0.83 -2.13; Al -0.83 2.27 -2.12; Al 0.82 -2.27 -2.12; Al 0.83 2.22 -4.75; Al -2.22 0.83 -4.75; Al 2.22 -0.84 -4.75; Al -0.83 -2.22 -4.75"}}], "run_times": ["rev-vdW-DF2 single points on a crystal at several volumes in VASP, 3 runs (1 to 6 atoms): 406 to 532 s each on 16 vCPUs (AMD EPYC).", "RPBE single points on a crystal at several volumes in VASP, 3 runs (1 to 6 atoms): 24 to 125 s each on 16 vCPUs (AMD EPYC).", "BEEF-vdW single points on a crystal at several volumes in VASP, 3 runs (1 to 6 atoms): 333 to 625 s each on 16 vCPUs (AMD EPYC).", "r²SCAN+rVV10 single points on a crystal at several volumes in VASP, 3 runs (1 to 6 atoms): 81 to 693 s each on 16 vCPUs (AMD EPYC).", "a search with the learned potential PET-MAD, 3 runs (68 atoms): 59 to 65 s each on 16 vCPUs (AMD EPYC).", "rev-vdW-DF2 relaxation of a slab in VASP, with the learned potential PET-MAD choosing the steps, 6 runs (68 atoms): 472 to 927 s each on 16 vCPUs (AMD EPYC, Intel Xeon).", "rev-vdW-DF2 single point on a slab in VASP, with Bader's charges by critic2, 4 runs (68 atoms): 319 to 462 s each on 16 vCPUs (AMD EPYC, Intel Xeon).", "RPBE, BEEF-vdW and r²SCAN+rVV10 single points on a slab in VASP, 3 runs (68 atoms): 2,284 to 2,431 s each on 16 vCPUs (AMD EPYC, Intel Xeon).", "rev-vdW-DF2 test for spin in VASP, 3 runs (68 atoms): 2,000 to 6,767 s each on 16 vCPUs (AMD EPYC)."]}